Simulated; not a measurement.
{"formula": "BN", "space_group": "P6_3/mmc", "property": "point defect", "of": {"defect": "Nb on B's site"}, "method": {"name": "r²SCAN+rVV10 supercell at one k-point, searched from several starting structures in PBEsol, corrected for its size, and set against HSE06's band edges", "program": "VASP 6.6.1, with our DFT code for the band edges and the permittivity, and pydefect 0.10.1 for the correction", "known_error": "Twenty-nine levels of Ti to Cu, nearly all in tetrahedral semiconductors, were 0.2 eV from measured ones on average, but both in gaps of over 3.5 eV were 0.8 too high; formation energies were 0.5 eV off for Schottky and Frenkel pairs, nearly all in halides, and a like calculation of neutral oxygen vacancies was 0.8 eV off; those tests had no 4d or 5d guest."}, "notes": ["Charges from +2 to −4 were calculated, in a supercell of 96 atoms whose images lie 9.9 Å apart. There, at one mean-value k-point, away from Γ, VASP relaxed 20 defect structures with PBEsol, and then, with r²SCAN+rVV10, the best at each charge that the defect held. A relaxation stops, often at its first step in the second functional, once it is predicted to gain under 4 meV more in the first or 8 meV in the second, and that gain is counted. One that runs out of steps may have up to 50 meV left. The size correction (after Kumagai and Oba) uses a static permittivity of 3.2 to 6.3 by axis.", "Each charge's spin was chosen at a k-point that splits degenerate levels, and in PBEsol unless another came close there, so a higher one may be the true one. Only the nearest neighbours are listed, so longer bonds may be left out.", "The remaining notes are on the crystal's structure and ground state.", "The gap in r²SCAN+rVV10 is typically 20 to 30% too narrow, by our tests."], "caution": "Some of these results are doubtful; see the notes after them.", "values": {"stable_charges": null, "transition_levels": null}, "structure": {"cell": {"a": 2.501, "c": 6.526}, "sites": [["B", "2c", "1/3", "2/3", 0.25], ["N", "2d", "1/3", "2/3", 0.75]], "relaxed_in": "r²SCAN+rVV10", "starting_structure": "a measured one from the Crystallography Open Database"}, "ground_state": {"method": "r²SCAN+rVV10", "program": "our DFT code", "energy_above_hull_meV_per_atom": 0, "magnetic_order": "none"}, "notes_on_the_results": {"notes": ["The band edges are HSE06's, by our DFT code, 5.5 eV apart. Aligned by the mean electrostatic potential, HSE06's valence-band top lies 0.54 eV below r²SCAN+rVV10's, and its conduction-band bottom 0.23 eV above r²SCAN+rVV10's, whose gap is 4.76 eV with the supercell's settings. Unless it is said below, a deep level stays put while those edges move, so its depth changes by that edge's shift.", "The defect's levels aren't settled, since at a charge of −4 the whole cell rearranged.", "The study goes on without counting those runs of the defect, so none of the numbers below is settled. That leaves no calculated state at a charge of −4, though one there may be stable. It may lie far lower, so any formation energy below may be far too high, and any charge beyond those that were calculated is a guess. As the Fermi level rises through the gap, the defect's charge goes from +2 to +1, then 0, then −1, then −2. (+2/+1) lies 1.41 eV above the valence-band top and 4.11 eV below the conduction-band bottom. (+1/0) lies 2.73 eV above the valence-band top and 2.79 eV below the conduction-band bottom. (0/−1) lies 4.43 eV above the valence-band top and 1.09 eV below the conduction-band bottom. (−1/−2) lies 5.24 eV above the valence-band top and 0.28 eV below the conduction-band bottom.", "At a charge of +2, it has 4 N at 1.88 to 2.28 Å, where B had 3 N at 1.44 Å, and lies 1.1 Å off the site. At a charge of +1, with one unpaired electron and 86% of the atoms' spin on one Nb, it has 4 N at 1.93 to 2.33 Å, where B had 3 N at 1.44 Å, and lies 1.2 Å off the site. At a charge of 0, with two unpaired electrons and 82% of the atoms' spin on one Nb, it has 4 N at 1.98 to 2.33 Å, where B had 3 N at 1.44 Å, and lies 1.3 Å off the site. At a charge of −1, with one unpaired electron and 72% of the atoms' spin on one Nb, it has 4 N at 2.00 to 2.27 Å and 1 B at 2.36 Å, where B had 3 N at 1.44 Å, and lies 1.4 Å off the site. At a charge of −2, it has 4 N at 2.03 to 2.26 Å and 3 B at 2.34 to 2.37 Å, where B had 3 N at 1.44 Å, and lies 1.4 Å off the site.", "Formation energy, not settled: 6.06 eV with the Fermi level in mid-gap (1.93 eV at the valence-band top and 4.69 eV at the conduction-band bottom), under the conditions of growth that favour the defect most, with chemical potentials, counted from the elements at 0 K, of −0.87 eV for Nb and −0.86 eV for B, in equilibrium with solid NbN from the Materials Project.", "At a charge of +1 the defect can capture an electron from the conduction-band bottom, which frees 2.79 eV. Its luminescence isn't settled, since its levels aren't, so these numbers are only for information. The atoms then move, by 1.2 amu^½ Å in mass-weighted distance, and give 0.43 eV to phonons, so the emission peaks at 2.36 eV. Of that relaxation, 0.13 eV is the correction for the cell's size, mostly for the ions' polarisation beyond it. The motion and its forces are only those within the cell. By the forces that set off that motion, the phonons' mean energy is 119 meV, and so the Huang–Rhys factor is 3.6. That makes the band 0.53 eV wide at half its height in the cold, and 0.54 eV at 300 K. The two states' parabolas cross 3.2 eV up, which is the classical barrier to capture without light. Any error in HSE06's gap passes into these energies.", "At a charge of −4 at least one starting structure didn't settle, or rearranged the whole cell, and is left out. Where Nb has a partly filled d or f shell, its levels are less sure, since r²SCAN misplaces such a shell. That near the conduction-band bottom, and at so high a charge, (−1/−2) may not lie in the gap at all, given the error of the correction for the cell's size.", "These further numbers aren't settled. A state at a charge of −4 isn't counted, since the whole cell rearranged. If it is counted, then by r²SCAN+rVV10's own states, at +2, +1, 0, −1, −2, −3 and −4, the uncounted state at a charge of −4 misses being stable by 1.03 eV.", "No functional gave this defect settled charges or levels, so there are none to compare.", "Across a series of dopants on B's site in this crystal, r²SCAN+rVV10, HSE06 and DD-RSH-CAM mostly agree on the trend of the levels that all three give as values. Among 12 dopants, 66 pairs of those levels have the same charges and lie at least 5% of the gap apart in some functional, and all three put 54 of these pairs in the same order. That leaves out any level that one of them doesn't settle, on which they may agree less. On whether a dopant can turn positive, negative, both or neither anywhere in the gap, they agree for 9 of the 9 whose stable charges all three give."]}, "run_times": {"this_property": ["Our DFT code, r²SCAN single point, 2 runs (4 atoms): 3 s (324 k-points) and 7 s (1,350 k-points) on 4 vCPUs.", "Our DFT code, r²SCAN single point with band energies, 4 runs (4 atoms): from 2 s (720 k-points, bands at 4 k-points) to 4 s (324 k-points, bands at 140 k-points) on 4 vCPUs, summing to 12 s.", "Our DFT code, HSE06 single point with band energies (4 atoms, 192 k-points, bands at 6 k-points): 12 s on 16 vCPUs (AMD EPYC).", "Our DFT code, r²SCAN DFPT Γ-point phonons, permittivity and Born charges with their ground state (4 atoms, 324 k-points, further k-points of its own for the field's response): 8 s on 4 vCPUs (Intel Xeon 6975P-C).", "pydefect, finite-size charge corrections, 22 runs: 2 to 3 s each on 4 vCPUs (AMD EPYC), summing to 61 s.", "Its runs, timed or not, include those on the perfect crystal, and any on an element, but not those behind its hull of competing phases."]}}